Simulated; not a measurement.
{"formula": "CaBiMn2O6", "space_group": "Pmn2_1", "property": "orbital make-up of the electronic states", "method": {"name": "r²SCAN+U (U = 1.7 eV on Mn), with Löwdin's projections of the states", "program": "our DFT code", "known_error": "In our tests on eleven compounds of Cr to Ni, VASP's U, which acts on other orbitals than our DFT code's, gave the d states 1 to 9 points more of the valence edge, in one made the lowest empty state another band's, and moved the d states' centre up by up to 0.4 eV and the anion's p down by up to 0.6 in the five where those were compared, while another choice of orbitals often changes a share by 10 to 60% of itself."}, "notes": ["Our DFT code projects the states on free atoms' orbitals, made orthogonal by Löwdin's method, and our own script averages over energy, so counts and shares are approximate.", "A shell's centre is the mean energy of the middle 80% of its filled states, over all its element's atoms, and its marks are the means around their 10% and 90% points. Its count includes its share of the bonds, so a formally empty shell has one too.", "What a shell has below the lowest energy that is counted, as in the 2s bands of N, O and F, is left out, so its count can be short.", "Energies are from the Fermi level, and states are counted down to −12 eV, or −17 for Bi 6s. A shell may have gaps between its marks, so its centre is a mean and needn't be a level. Weight in a distant band can pull a mark far out, and the centre too.", "The U lowers the filled states of the shell that it acts on and raises the empty ones, so these figures depend on its size.", "Densities of states are of both spins, and are converged to about 5%, except beside narrow peaks and in dips. Those at the Fermi level are averaged over about 0.1 eV, so beside a steep edge they take in its tail.", "The rest of the states lies in shells that aren't named, such as most elements' outer s, or in no orbital, as between the atoms. Most metals' empty p shells aren't projected on, so their neighbours' counts and shares take in part of that weight.", "The empty d shell of Ca is projected on for the shares, and not for the counts.", "The d shell of Ca is wide enough to take in part of the neighbours' states, so its weight at the Fermi level can be too high.", "These states are calculated without spin–orbit coupling, which would split Bi 6p.", "The remaining notes are on the crystal's structure and ground state.", "r²SCAN+U can choose the wrong magnetic order, or give one to a crystal that really has none."], "caution": "The crystal's structure or ground state is in some doubt; see the notes after the results.", "values": {"filled_shells": {"Bi 6s": {"electrons_per_atom": 1.8, "centre_eV": -9.13, "lower_mark_eV": -10.8, "upper_mark_eV": -1.5}, "Bi 6p": {"electrons_per_atom": 1.2, "centre_eV": -4.81, "lower_mark_eV": -6.7, "upper_mark_eV": -2.6}, "Mn 3d": {"electrons_per_atom": 4.9, "centre_eV": -4.57, "lower_mark_eV": -6.5, "upper_mark_eV": -1.6}, "O 2p": {"electrons_per_atom": 5.1, "centre_eV": -3.72, "lower_mark_eV": -6.2, "upper_mark_eV": -1.8}}, "states_at_the_fermi_level_per_eV_per_atom": 0.16, "mean_states_per_eV_per_atom_in_ranges_from_the_fermi_level": {"−1.5 to 0 eV": 0.18, "−0.3 to 0 eV": 0.17, "0 to 0.3 eV": 0.12, "0 to 1.5 eV": 0.11}, "shares_at_the_fermi_level_percent": {"Mn 3d": 49, "O 2p": 41, "Bi 6s": 2, "Bi 6p": 1, "Ca 3d": 1, "the rest": 7}, "states_at_the_fermi_level_per_eV_per_atom_of_its_element": {"Ca 3d": 0.009, "Bi 6s": 0.026, "Bi 6p": 0.011, "Mn 3d": 0.39, "O 2p": 0.11}}, "structure": {"cell": {"a": 7.599, "b": 5.468, "c": 5.374}, "sites": [["Ca", "2a", 0, 0.2049, 0], ["Bi", "2a", 0, 0.703, 0.4813], ["Mn", "4b", 0.2497, 0.2479, 0.4902], ["O", "2a", 0, 0.2701, 0.5677], ["O", "2a", 0, 0.7707, 0.9117], ["O", "4b", 0.2091, 0.4618, 0.2011], ["O", "4b", 0.21, 0.9608, 0.2806]], "relaxed_in": "r²SCAN+U (U = 1.7 eV on Mn)", "starting_structure": "a calculated one from the Alexandria database"}, "ground_state": {"method": "r²SCAN+U", "program": "our DFT code", "energy_above_hull_meV_per_atom": 22, "magnetic_order": "ferromagnetic"}, "notes_on_the_results": {"notes": ["Within 1.5 eV of the Fermi level the density of states, per eV and atom and averaged over about 0.1 eV, is highest (0.29) at −1.40 eV. Within 1.5 eV of the Fermi level it is lowest (0.083) at −0.75 eV.", "The remaining notes are on the crystal's structure and ground state.", "The crystal's relaxation began in space group Cm with 10 atoms in the primitive cell, and didn't keep that symmetry.", "The electrons with a U may settle in several states, and this is the lowest that a search found in this cell.", "The crystal comes out as a metal with its U, which suits insulators: a U favours moments, and an order of charges or orbitals that would open a gap can be missed."]}, "run_times": {"this_property": ["Our DFT code, r²SCAN+U single point with density of states, 2 runs (40 atoms, 147 k-points, 720-point k-mesh for the density of states, spin-polarised): 10 min each on 16 vCPUs (AMD EPYC).", "Of these, the runs added for the analysis of the shells (methods run: r²SCAN+U) used 2.7 vCPU-hours.", "Of these, the runs added for the analysis of the Fermi level (methods run: r²SCAN+U) used 2.8 vCPU-hours.", "A calculation may also rest on runs that weren't added for it."]}}